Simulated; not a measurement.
{"formula": "La2MgMoO6", "space_group": "P2_1/c", "property": "infrared spectrum", "method": {"name": "r²SCAN+U (U = 2.7 eV on Mo), from the harmonic vibrations at Γ and the Born charges, with those charges from Berry phases, and with the electronic permittivity in HSE06", "program": "dft", "known_error": "In our tests of r²SCAN on 200 measured infrared and Raman lines of 41 crystals, half of the frequencies were within 1.6% and nine in ten within 7%, soft ones worst, but no intensity was compared with a measurement; none of those tests was on a magnet."}, "notes": ["In our tests HSE06's electronic permittivity was 5% below the measured one in MnO, and 7 to 25% below PBEsol+U's in four oxides.", "By symmetry, the optical modes are 12Ag + 12Bg, seen in Raman spectra alone; and 17Au + 16Bu, seen in infrared spectra alone.", "Only a few kinds of bond are examined in naming a mode's motion, so it may also stretch others.", "The magnetic order has less symmetry than the atoms, and the modes are averaged over its domains, so any splitting that it causes is left out.", "The lines are at their harmonic, transverse frequencies. Stability away from Γ wasn't calculated. Intensities are areas, averaged over directions and for a mole of the formula as it's written. A relative one has the largest as 100, and is null where symmetry forbids the line. Brackets give the direction of the field that is absorbed. Only the main shares of the kinetic energy are given.", "The remaining notes are on the crystal's structure and ground state.", "The gap in r²SCAN+U may be too narrow, but a U on Mo or W can also open a gap in a crystal that is really a metal.", "r²SCAN+U can choose the wrong magnetic order, or give one to a crystal that really has none."], "caution": "Some of these results are doubtful; see the notes after them.", "structure": {"cell": {"a": 5.643, "b": 5.705, "c": 9.675, "beta": 125.12}, "sites": [["La", "4e", 0.2356, 0.0417, 0.7477], ["Mg", "2a", 0, 0, 0], ["Mo", "2d", 0.5, 0, 0.5], ["O", "4e", 0.1556, 0.2099, 0.4508], ["O", "4e", 0.25, 0.7159, 0.4536], ["O", "4e", 0.342, 0.0222, 0.2538]], "relaxed_in": "r²SCAN+U (U = 2.7 eV on Mo)", "starting_structure": "a calculated one from the Alexandria database"}, "values": {"infrared_active_lines": 33, "strongest_line_cm-1": 359, "its_intensity_km_per_mol": 931, "total_intensity_km_per_mol": 9598, "highest_polar_longitudinal_frequency_cm-1": 679, "lines": [{"frequency_cm-1": 81, "symmetry": "Au (∥ b)", "relative_intensity": 0, "raman_active": false, "kinetic_energy": "La 85%"}, {"frequency_cm-1": 90, "symmetry": "Ag", "relative_intensity": null, "raman_active": true, "kinetic_energy": "La 91%"}, {"frequency_cm-1": 101, "symmetry": "Bg", "relative_intensity": null, "raman_active": true, "kinetic_energy": "La 97%"}, {"frequency_cm-1": 109, "symmetry": "Au (∥ b)", "relative_intensity": 0, "raman_active": false, "kinetic_energy": "La 77%, Mo 16%"}, {"frequency_cm-1": 114, "symmetry": "Bu (⊥ b)", "relative_intensity": 3, "raman_active": false, "kinetic_energy": "La 79%, Mo 17%"}, {"frequency_cm-1": 122, "symmetry": "Ag", "relative_intensity": null, "raman_active": true, "kinetic_energy": "La 76%, O 24%"}, {"frequency_cm-1": 134, "symmetry": "Ag", "relative_intensity": null, "raman_active": true, "kinetic_energy": "La 91%"}, {"frequency_cm-1": 141, "symmetry": "Bg", "relative_intensity": null, "raman_active": true, "kinetic_energy": "La 94%"}, {"frequency_cm-1": 147, "symmetry": "Bu (⊥ b)", "relative_intensity": 70, "raman_active": false, "kinetic_energy": "La 39%, O 38%, Mo 20%"}, {"frequency_cm-1": 158, "symmetry": "Au (∥ b)", "relative_intensity": 63, "raman_active": false, "kinetic_energy": "O 33%, La 32%, Mo 31%"}, {"frequency_cm-1": 159, "symmetry": "Bg", "relative_intensity": null, "raman_active": true, "kinetic_energy": "La 79%, O 21%"}, {"frequency_cm-1": 162, "symmetry": "Bg", "relative_intensity": null, "raman_active": true, "kinetic_energy": "O 87%"}, {"frequency_cm-1": 164, "symmetry": "Bu (⊥ b)", "relative_intensity": 56, "raman_active": false, "kinetic_energy": "La 39%, Mo 30%, O 26%"}, {"frequency_cm-1": 174, "symmetry": "Au (∥ b)", "relative_intensity": 17, "raman_active": false, "kinetic_energy": "La 35%, O 30%, Mo 23%"}, {"frequency_cm-1": 175, "symmetry": "Bu (⊥ b)", "relative_intensity": 11, "raman_active": false, "kinetic_energy": "Mo 48%, O 26%, La 16%"}, {"frequency_cm-1": 191, "symmetry": "Ag", "relative_intensity": null, "raman_active": true, "kinetic_energy": "O 63%, La 37%"}, {"frequency_cm-1": 193, "symmetry": "Au (∥ b)", "relative_intensity": 2, "raman_active": false, "kinetic_energy": "Mo 78%, O 18%"}, {"frequency_cm-1": 199, "symmetry": "Bg", "relative_intensity": null, "raman_active": true, "kinetic_energy": "O 100%"}, {"frequency_cm-1": 252, "symmetry": "Au (∥ b)", "relative_intensity": 6, "raman_active": false, "kinetic_energy": "O 86%"}, {"frequency_cm-1": 261, "symmetry": "Ag", "relative_intensity": null, "raman_active": true, "kinetic_energy": "O 97%"}, {"frequency_cm-1": 265, "symmetry": "Bu (⊥ b)", "relative_intensity": 4, "raman_active": false, "kinetic_energy": "O 76%, Mg 19%"}, {"frequency_cm-1": 269, "symmetry": "Au (∥ b)", "relative_intensity": 28, "raman_active": false, "kinetic_energy": "O 80%"}, {"frequency_cm-1": 277, "symmetry": "Ag", "relative_intensity": null, "raman_active": true, "kinetic_energy": "O 99%"}, {"frequency_cm-1": 283, "symmetry": "Au (∥ b)", "relative_intensity": 36, "raman_active": false, "kinetic_energy": "O 52%, Mg 35%"}, {"frequency_cm-1": 288, "symmetry": "Bu (⊥ b)", "relative_intensity": 34, "raman_active": false, "kinetic_energy": "O 70%, Mo 26%"}, {"frequency_cm-1": 301, "symmetry": "Bu (⊥ b)", "relative_intensity": 86, "raman_active": false, "kinetic_energy": "O 67%, Mo 25%"}, {"frequency_cm-1": 311, "symmetry": "Bg", "relative_intensity": null, "raman_active": true, "kinetic_energy": "O 93%"}, {"frequency_cm-1": 314, "symmetry": "Ag", "relative_intensity": null, "raman_active": true, "kinetic_energy": "O 98%"}, {"frequency_cm-1": 323, "symmetry": "Au (∥ b)", "relative_intensity": 24, "raman_active": false, "kinetic_energy": "O 47%, Mo 28%, Mg 23%"}, {"frequency_cm-1": 327, "symmetry": "Au (∥ b)", "relative_intensity": 4, "raman_active": false, "kinetic_energy": "O 50%, Mg 39%"}, {"frequency_cm-1": 332, "symmetry": "Bu (⊥ b)", "relative_intensity": 77, "raman_active": false, "kinetic_energy": "O 69%, Mo 16%"}, {"frequency_cm-1": 333, "symmetry": "Bu (⊥ b)", "relative_intensity": 7, "raman_active": false, "kinetic_energy": "Mg 67%, Mo 19%", "motion": "stretches Mg–O"}, {"frequency_cm-1": 342, "symmetry": "Bg", "relative_intensity": null, "raman_active": true, "kinetic_energy": "O 92%"}, {"frequency_cm-1": 348, "symmetry": "Au (∥ b)", "relative_intensity": 0, "raman_active": false, "kinetic_energy": "O 55%, Mg 32%"}, {"frequency_cm-1": 359, "symmetry": "Bu (⊥ b)", "relative_intensity": 100, "raman_active": false, "kinetic_energy": "Mg 55%, O 42%", "motion": "stretches Mg–O"}, {"frequency_cm-1": 365, "symmetry": "Au (∥ b)", "relative_intensity": 64, "raman_active": false, "kinetic_energy": "Mg 72%, O 26%", "motion": "stretches Mg–O"}, {"frequency_cm-1": 374, "symmetry": "Bu (⊥ b)", "relative_intensity": 96, "raman_active": false, "kinetic_energy": "O 44%, Mg 37%, Mo 18%"}, {"frequency_cm-1": 377, "symmetry": "Ag", "relative_intensity": null, "raman_active": true, "kinetic_energy": "O 100%"}, {"frequency_cm-1": 388, "symmetry": "Bu (⊥ b)", "relative_intensity": 6, "raman_active": false, "kinetic_energy": "Mg 58%, O 30%", "motion": "stretches Mg–O"}, {"frequency_cm-1": 394, "symmetry": "Bg", "relative_intensity": null, "raman_active": true, "kinetic_energy": "O 99%"}, {"frequency_cm-1": 406, "symmetry": "Au (∥ b)", "relative_intensity": 2, "raman_active": false, "kinetic_energy": "O 50%, Mg 34%"}, {"frequency_cm-1": 408, "symmetry": "Ag", "relative_intensity": null, "raman_active": true, "kinetic_energy": "O 100%"}, {"frequency_cm-1": 428, "symmetry": "Bu (⊥ b)", "relative_intensity": 9, "raman_active": false, "kinetic_energy": "O 83%"}, {"frequency_cm-1": 448, "symmetry": "Bg", "relative_intensity": null, "raman_active": true, "kinetic_energy": "O 100%"}, {"frequency_cm-1": 462, "symmetry": "Au (∥ b)", "relative_intensity": 2, "raman_active": false, "kinetic_energy": "O 80%, Mg 20%", "motion": "stretches Mg–O"}, {"frequency_cm-1": 507, "symmetry": "Ag", "relative_intensity": null, "raman_active": true, "kinetic_energy": "O 100%", "motion": "stretches Mo–O"}, {"frequency_cm-1": 522, "symmetry": "Bu (⊥ b)", "relative_intensity": 1, "raman_active": false, "kinetic_energy": "O 89%", "motion": "stretches Mo–O"}, {"frequency_cm-1": 528, "symmetry": "Au (∥ b)", "relative_intensity": 84, "raman_active": false, "kinetic_energy": "O 89%", "motion": "stretches Mo–O"}, {"frequency_cm-1": 530, "symmetry": "Bg", "relative_intensity": null, "raman_active": true, "kinetic_energy": "O 100%", "motion": "stretches Mo–O"}, {"frequency_cm-1": 537, "symmetry": "Ag", "relative_intensity": null, "raman_active": true, "kinetic_energy": "O 100%", "motion": "stretches Mo–O"}, {"frequency_cm-1": 539, "symmetry": "Au (∥ b)", "relative_intensity": 4, "raman_active": false, "kinetic_energy": "O 89%", "motion": "stretches Mo–O and Mg–O"}, {"frequency_cm-1": 543, "symmetry": "Bu (⊥ b)", "relative_intensity": 58, "raman_active": false, "kinetic_energy": "O 92%", "motion": "stretches Mo–O and Mg–O"}, {"frequency_cm-1": 551, "symmetry": "Bu (⊥ b)", "relative_intensity": 74, "raman_active": false, "kinetic_energy": "O 92%", "motion": "stretches Mo–O"}, {"frequency_cm-1": 585, "symmetry": "Au (∥ b)", "relative_intensity": 3, "raman_active": false, "kinetic_energy": "O 84%", "motion": "stretches Mo–O"}, {"frequency_cm-1": 638, "symmetry": "Bg", "relative_intensity": null, "raman_active": true, "kinetic_energy": "O 99%", "motion": "stretches Mo–O and Mg–O"}, {"frequency_cm-1": 678, "symmetry": "Bg", "relative_intensity": null, "raman_active": true, "kinetic_energy": "O 99%", "motion": "stretches Mo–O"}, {"frequency_cm-1": 698, "symmetry": "Ag", "relative_intensity": null, "raman_active": true, "kinetic_energy": "O 100%", "motion": "stretches Mo–O and Mg–O"}]}, "ground_state": {"method": "r²SCAN+U", "program": "dft", "energy_above_hull_meV_per_atom": 0, "magnetic_order": "antiferromagnetic"}, "notes_on_the_results": {"notes": ["The second strongest line, at 374 cm⁻¹, is 96% as strong as the strongest, so a small error could make them change places.", "The Born charges, as means over directions and each element's atoms, are 4.28 for La, 2.43 for Mg, 4.33 for Mo and −2.55 for O. A line's dipole needn't follow from the mean Born charges, since their principal values run from 3.29 to 4.93 for Mo and from −3.60 to −1.96 for O."]}, "run_times": {"this_property": ["r²SCAN+U finite-difference Γ-point phonons with their ground state (40 atoms, 36 k-points, spin-polarised): 2.0 h on 16 vCPUs (Intel Xeon).", "r²SCAN+U single point with Berry-phase polarisation, 61 runs (40 atoms, 60 k-points, spin-polarised): 55 s to 6.5 min each on 16 vCPUs, summing to 3.3 h.", "HSE06 single point (40 atoms, 12 k-points, spin-polarised): 11 min on 16 vCPUs (AMD EPYC).", "HSE06 DFPT permittivity and Born charges with their ground state (40 atoms, 12 k-points, further k-points of its own for the field's response, spin-polarised): 17 min on 32 vCPUs (Intel Xeon).", "Together these used 97 vCPU-hours."]}}